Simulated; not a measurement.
{"formula": "C10H18Cl3N2O5Tb", "space_group": "P-1", "property": "band gap", "method": {"name": "HSE06, without phonons or spin–orbit coupling", "program": "our DFT code", "known_error": ""}, "notes": ["HSE06's band edges were sought on its k-mesh, at points where the ground state's bands lie at or near their edges, and where its own levels pointed to a narrower gap. So a place that symmetry doesn't fix is usually taken from those bands, and is only rough.", "Real 4f levels can lie within the gap, and absorb light below it.", "Coordinates of k are in the reciprocal axes of the conventional cell.", "The remaining notes are on the crystal's structure and ground state.", "Tb is calculated as trivalent, with its 4f electrons held in the core, so their moment and levels are left out. Its PAW file is pslibrary's, regenerated with an added f projector that was set by agreement with VASP."], "structure": {"cell": {"a": 6.84, "b": 10.881, "c": 11.292, "alpha": 89.06, "beta": 86.55, "gamma": 74.96}, "sites": [["N", "2i", 0.1091, 0.0859, 0.1982], ["N", "2i", 0.1573, 0.3208, 0.154], ["H", "2i", 0.0295, 0.4629, 0.6144], ["H", "2i", 0.0271, 0.9552, 0.3122], ["H", "2i", 0.1362, 0.7746, 0.1759], ["H", "2i", 0.1408, 0.5024, 0.2101], ["H", "2i", 0.1917, 0.922, 0.5215], ["H", "2i", 0.2501, 0.4608, 0.6413], ["H", "2i", 0.2556, 0.1009, 0.5209], ["H", "2i", 0.268, 0.5735, 0.0165], ["H", "2i", 0.2991, 0.8994, 0.6392], ["H", "2i", 0.2886, 0.8109, 0.9718], ["H", "2i", 0.3108, 0.2025, 0.8799], ["H", "2i", 0.3215, 0.025, 0.9209], ["H", "2i", 0.3332, 0.0369, 0.3978], ["H", "2i", 0.3498, 0.4212, 0.848], ["H", "2i", 0.3504, 0.3249, 0.4668], ["H", "2i", 0.4039, 0.3261, 0.3302], ["H", "2i", 0.4055, 0.6729, 0.4008], ["H", "2i", 0.4435, 0.2473, 0.6409], ["Tb", "2i", -0.0036, 0.2636, 0.3464], ["C", "2i", 0.0928, 0.9686, 0.225], ["C", "2i", 0.155, 0.8666, 0.1476], ["C", "2i", 0.1809, 0.438, 0.1353], ["C", "2i", 0.1904, 0.1061, 0.0901], ["C", "2i", 0.2075, 0.2363, 0.064], ["C", "2i", 0.2393, 0.8869, 0.0366], ["C", "2i", 0.2515, 0.4776, 0.0276], ["C", "2i", 0.2573, 0.0079, 0.0076], ["C", "2i", 0.2752, 0.2702, 0.9522], ["C", "2i", 0.2976, 0.3923, 0.934], ["O", "2i", 0.1116, 0.5164, 0.6438], ["O", "2i", 0.2078, 0.0799, 0.4454], ["O", "2i", 0.2246, 0.8608, 0.5859], ["O", "2i", 0.2925, 0.3248, 0.3889], ["O", "2i", 0.4503, 0.3293, 0.6059], ["Cl", "2i", 0.0807, 0.6959, 0.4121], ["Cl", "2i", 0.3356, 0.6747, 0.7832], ["Cl", "2i", 0.4112, 0.0622, 0.6906]], "relaxed_in": "r²SCAN+rVV10", "starting_structure": "a measured one from the Crystallography Open Database"}, "values": {"band_gap_eV": 3.9, "gap_type": "indirect, but nearly direct", "valence_top_at": "near k = (0.13, 0.22, 0.15)", "conduction_bottom_at": "zone-boundary point k = (0, 0, 0.5)", "least_direct_gap_eV": 3.92, "least_direct_gap_at": "near k = (0.12, 0.13, −0.39)"}, "ground_state": {"method": "r²SCAN+rVV10", "program": "our DFT code", "energy_above_hull_meV_per_atom": 136, "band_gap_eV": 3.19, "magnetic_order_without_4f_moments": "none"}, "notes_on_the_results": {"notes": ["At their nearest, the two edges' k-points lie 0.26 Å⁻¹ apart.", "The remaining notes are on the crystal's structure and ground state.", "Tb's filled 4f level can really lie above the anions' bands, and narrow the gap greatly. Tb₂O₃'s measured optical gap is 3.8 eV (quoted by Gillen et al., arXiv:1208.0503), while in our test HSE06 gave 5.1 with Tb's 4f shell frozen."]}, "run_times": {"this_property": ["Our DFT code, HSE06 single point with band energies (78 atoms, 8 k-points, bands at 6 k-points): 5.7 min on 32 vCPUs (Intel Xeon)."]}}